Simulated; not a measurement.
{"formula": "CdVF6", "space_group": "P-1", "property": "relaxed structure and formation energy", "method": {"name": "r²SCAN+U (U = 1 eV on V)", "program": "dft", "known_error": "On oxides and halides with a U in our tests, it missed measured formation enthalpies by 0.03 eV per atom and volumes by 1% on average. Its competing phases and elements may have used any of our builds. Put on one zero, their energies agreed within 0.13 meV per atom in nine of ten, but about one magnetic run in fifty ended in another state."}, "notes": ["A learned potential took the relaxation's first steps, and DFT finished it. No distortion of lower symmetry was looked for, except any that an order of spins or orbitals brings, so the crystal may be unstable against one.", "The hull is built from a list of measured and predicted phases of these elements, in the same method. Most of those were relaxed by a learned potential and then loosely by DFT, which in a few left the potential's cell as it was.", "The energies of the metals with a U, and of O₂, F₂ and Cl₂, each have a shift that is fitted to measured formation enthalpies.", "In our tests on fluorides of Cr and Co, the method favoured the metal's higher valence by about 0.2 eV per metal atom, which bears on the energy above the hull.", "A label such as F1 counts that element's sites, in the structure's order.", "The crystal's structure is within 0.1 Å of space group R-3.", "The formation energy is relative to hcp Cd, V's fitted energy and F₂'s fitted energy.", "Our list of phases has no other structure of this formula, so none was compared.", "In our tests on five chlorides and bromides, the gap in r²SCAN with a U was up to 1.5 eV too narrow. We have tested no fluoride, whose gap may be several eV too narrow.", "r²SCAN+U can choose the wrong magnetic order, or give one to a crystal that really has none.", "A U can give moments to a compound with one d electron that really has none, as it does the metal SrVO₃, and VO₂, whose ions really pair.", "With a U, an order of the d orbitals can distort a crystal far more than it really does."], "caution": "Some of these results are doubtful; see the notes after them.", "structure": {"cell": {"a": 5.131, "b": 5.152, "c": 5.615, "alpha": 62.72, "beta": 63.32, "gamma": 60.47}, "sites": [["Cd", "1a", 0, 0, 0], ["V", "1h", 0.5, 0.5, 0.5], ["F", "2i", 0.139, 0.417, 0.7216], ["F", "2i", 0.2793, 0.8667, 0.2703], ["F", "2i", 0.4103, 0.7157, 0.7288]], "relaxed_in": "r²SCAN+U (U = 1 eV on V)", "before_relaxation": {"source": "a calculated one, made by putting other elements into a structure from the Materials Project or the Crystallography Open Database and relaxing it with the learned potential PET-OMat", "space_group": "R-3", "cell": {"a": 5.457, "c": 14.46}, "sites": [["Cd", "3a", 0, 0, 0], ["V", "3b", 0, 0, 0.5], ["F", "18f", 0.0339, 0.4092, 0.242]]}}, "values": {"formation_energy_eV_per_atom": -2.826, "energy_above_hull_meV_per_atom": 0, "band_gap_eV": 1.35, "gap_is_direct": false, "least_direct_gap_eV": 1.42, "density_g_per_cm3": 4.19, "volume_Å3_per_atom": 13.74, "magnetic_order": "ferromagnetic", "kind_of_order_is_decided_in_this_method": false, "net_moment_μB_per_formula_unit": 1.0, "dimensions_of_bonding": 3, "is_polar": false, "nearest_neighbours_Å": {"V–F": 1.84, "Cd–F": 2.2}, "neighbours": {"Cd": "6 F (2 at 2.20 and 4 at 2.24 Å) [CdF₆ octahedron]", "V": "6 F (4 at 1.84 and 2 at 1.87 Å) [VF₆ octahedron]", "F1": "1 V at 1.84 Å and 1 Cd at 2.24 Å (V–F–Cd 138°)", "F2": "1 V at 1.87 Å and 1 Cd at 2.20 Å (V–F–Cd 138°)", "F3": "1 V at 1.84 Å and 1 Cd at 2.24 Å (V–F–Cd 141°)"}, "shortest_distances_of_other_pairs_Å": {"Cd–V": 3.8}, "lowest_mixture_of_other_formulas": [{"formula": "VF4", "space_group": "P2_1/c", "share_of_atoms": 0.625, "formation_energy_eV_per_atom": -2.985}, {"formula": "CdF2", "space_group": "Fm-3m", "share_of_atoms": 0.375, "formation_energy_eV_per_atom": -2.509, "structure_is_from": "the Materials Project"}], "energy_above_that_mixture_meV_per_atom": -19}, "notes_on_the_results": {"notes": ["The lowest orders that were compared lie within 1 meV per magnetic atom of each other, so in this method the crystal would order only below about 10 K, if at all, unless other pairs of spins couple more strongly.", "The crystal's relaxation began in space group R-3 with 8 atoms in the primitive cell, and didn't keep that symmetry.", "Through its 6 F, Cd shares corners with 6 V. Through its 6 F, V shares corners with 6 Cd.", "The magnetic order is undecided, since the lowest states are too close to rank with confidence.", "The gap depends on the order: in r²SCAN+U and on the same k-points, another state, with opposed spins and no net moment, has a gap that is 0.12 eV wider.", "Occupations of the d shells' natural orbitals, out of 1 for each spin, with U = 1 eV on V: V, majority 0.98, 0.30, 0.28, 0.19, 0.18 and minority 0.27, 0.26, 0.16 × 2, 0.12.", "The electrons with a U may settle in several states, and this is the lowest that a search found in this cell. The orbitals with a U have less symmetry than the starting structure, and the atoms were free to follow.", "The band gap is indirect, from Γ to the zone-boundary point k = (0.5, 0.5, 0). Both edges of the gap belong to the majority spin. The least direct gap within one spin lies at a point near k = (0.56, 0.51, 0.27). Here k is in the reciprocal axes of the conventional cell."]}, "run_times": {"relaxation_and_ground_state": ["r²SCAN+U single point (8 atoms, 98 k-points, spin-polarised): 13 s on 4 vCPUs (AMD EPYC).", "r²SCAN+U search for the lowest filling of the orbitals, 3 runs (8 atoms, spin-polarised, light settings): from 8 s to 1.7 min (both of those: 3×3×3 k-mesh) on 4 vCPUs (AMD EPYC), summing to 3.5 min.", "r²SCAN+U single point, 23 runs: from 6 s (8 atoms, 60 k-points, light settings) to 22 s (8 atoms, 100 k-points, spin-polarised) on 4 vCPUs, summing to 5.3 min.", "r²SCAN+U single point (16 atoms, 192 k-points, spin-polarised): 27 s on 16 vCPUs (AMD EPYC).", "r²SCAN+U relaxation, 5 runs (8 atoms, spin-polarised): from 19 s (98 k-points, 10 steps) to 28 s (100 k-points, 8 steps) on 16 vCPUs (AMD EPYC), summing to 2.0 min.", "r²SCAN+U single point with band energies, 2 runs (8 atoms, 384 k-points, spin-polarised): 15 s (bands at 29 k-points) and 18 s (bands at 260 k-points) on 16 vCPUs (AMD EPYC).", "Together these used 83 vCPU-minutes."]}}